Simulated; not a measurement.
{"film": "amorphous In–Ga–Zn oxide (In:Ga:Zn = 1:3:2)", "defect": "one H in an oxygen vacancy", "method": "Plane-wave PAW DFT in VASP 6.6.1, with the potentials In_d, Ga_d_GW, Zn, O and H, at 450 eV, in a periodic amorphous cell of about 72 metal atoms, made self-consistent at the one k-point (¼, ¼, ¼). Each run begins with a rough one in PBEsol, which in a charged cell gives a BRMIX warning, as it starts from neutral atoms. Every run is a single point at a structure that r²SCAN relaxed in our DFT code, in a cell that a learned potential had quenched. A defect's structure is a minimum from a search about one site. It needn't be the lowest there, nor its charge the stable one. The cell has one defect for about 100 O, and a uniform background cancels any charge. Its O are matched to the perfect film's by the least movement, which also names any vacant site, and a distance from the defect is from the nearest of that site and its H. r²SCAN and LAK are meta-GGAs, and HSE06 is a screened hybrid. A shift is a core electron's binding energy, as XPS sees it, less its element's mean in the perfect cell. An initial-state shift has no hole, and is that of the depth of r²SCAN's 1s level, for the metals too. A shift with the hole comes from the cost in total energy of taking an electron from one atom's O 1s, In 3d, Ga 2p or Zn 2p shell and out of the cell, while the valence electrons relax, without spin, and the atoms and the other core electrons are held. That cost less the 1s level's depth is set against its mean over eight O, or two atoms of that metal, drawn at random from the perfect cell, and the difference is added to the initial-state shift. A defect's cell is aligned with the perfect one on the levels of the half of the atoms that lie furthest from the defect. The atoms described are any hydroxyl's O, the nearest metal to any H on metal and, where electrons are trapped, the nearby metal or pair of metals whose spheres gain most s electrons in r²SCAN. Beside an H, those must also match the metals that hold the electrons in our DFT code. If that leaves no O or no metal, the most changed one is added, which is that within 4 Å whose 1s level the defect moves most, up or down. In, Ga and Zn count as bonded to O within 2.65, 2.35 and 2.5 Å, and to H within 2.45, 2.2 and 2.25, and H to O within 1.3.", "film's_making": "The film is modelled by 8 cubic, periodic and stoichiometric cells of 168 atoms, with no surface and no hydrogen of their own. A learned potential cooled each from a melt, at 10 K/ps from 1,900 to 700 K, at no pressure. r²SCAN relaxed the cells to zero pressure, though a cube keeps a shear stress of about 1 GPa, and aged them: it put a vacancy (neutral, and +2) or a proton at each O, or a hydride beside each metal atom, relaxed, undid that and relaxed again, and kept any form that was over 0.04 eV lower with no O–O or metal–metal bond. A wider search can still find lower ones. A sputtered or ALD film isn't made so, and its structure may differ.", "known_errors": "An initial-state shift can have the wrong sign beside a defect: in our first 450 or so defects, r²SCAN's hole added 0.4 to 1.0 eV at a hydroxyl, and took 0.3 to 1.0 eV from a metal with trapped electrons, 0.2 ± 0.1 from a hydride's metal and 0.1 ± 0.2 from an O beside a vacancy. Beside a charged defect that was alone, with no free carriers, the shifts would be roughly 0.2 eV higher for each positive charge and lower for each negative one, which can be 100% of them, and that isn't added. The few drawn atoms leave the zero of the shifts with a hole unsure by about 0.04 eV, or 8% of a shift of 0.5 eV. In five defects' cells, a cutoff of 600 eV or four k-points moved r²SCAN's shifts by at most 0.01 eV, or 2% of their mean size. Between gases, such shifts were within about 5% of those of PySCF with all electrons, though each metal had only two or three gases. No larger cell was tried, and no second code has repeated a film.", "lab_check": "Against hydroxyls' measured O 1s shifts in eight crystalline hydroxides and oxyhydroxides, r²SCAN's were 14% (0.16 eV) off on average, mostly too small, which passes our bar of 25%. LAK's and HSE06's were 12% off. In amorphous InGaZnO₄, ZnGa₂O₄ and ZnAl₂O₄, seven separations of O 1s from a metal's line, less the same in that metal's own oxide, were 92% (0.23 eV) off in r²SCAN, which misses that bar, though the sources themselves scatter by 0.1 to 0.3 eV. The shifts of metal–metal bonds in GaSe and InSe had the right sign and were 33% too small, but are too few for a test. No shift at a vacancy or a hydride was checked.", "series": "XPS shifts: single H atoms in oxygen vacancies in amorphous In–Ga–Zn oxide (In:Ga:Zn = 1:3:2)", "cell": {"name": "cell 4, site 126", "atoms_with_no_defect": "In12 Ga36 Zn24 O96", "side_Å": 12.92, "film's_density_g/cm³": 5.48}, "charge": "+1", "hydrogen_is": "H on metal", "metals_about_the_vacant_site_in_the_perfect_film": "InGaZn2", "atoms_within_4_Å_of_the_defect_or_described_below,_by_their_numbers_in_this_cell,_xyz_in_Å": "the vacant site: -0.73 -0.21 0.40; H 167: 0.00 0.00 0.00; Zn 67: 0.88 -0.79 1.19; O 76: -1.60 -1.78 0.56; Ga 37: -1.31 -0.99 -1.16; In 10: -0.21 2.09 0.30; O 133: -0.57 1.44 2.27; O 90: 1.52 1.91 -0.83; Zn 64: -2.67 -1.02 1.92; O 127: -1.40 0.58 -2.16; O 98: -0.14 -2.27 -1.79; O 139: 2.10 -2.00 0.28; O 93: -2.16 2.27 -0.27; O 163: 2.18 0.77 1.86; O 138: 0.61 -1.92 2.74; Ga 12: 1.65 -2.33 -1.51; O 149: -2.99 -1.59 -1.76; Ga 43: 2.85 1.89 0.42; O 162: -3.44 0.77 2.31; O 158: 2.53 -0.94 -2.33; Ga 23: -3.57 1.95 0.94; Zn 51: -1.89 -3.60 -0.15; Ga 39: 1.02 1.49 3.17; Zn 55: -1.99 1.18 3.58; O 84: -1.96 -0.89 3.84; Zn 63: -0.01 -3.62 2.16", "atoms": [{"line": "O 1s of atom 149", "is": "the most changed O within 4 Å", "neighbours_(and_how_many_O_each_metal_has)": "Ga at 1.88 Å (4 O), Ga at 1.90 Å (4 O), Zn at 1.96 Å (4 O)", "from_the_defect_Å": 3.41, "in_the_perfect_film": "Ga at 1.86 Å (4 O), Ga at 1.97 Å (4 O), Zn at 1.98 Å (4 O)", "moved_from_there_Å": 0.2, "initial-state_shift_in_r²SCAN_eV": -0.44, "of_which_the_change_from_the_perfect_film_eV": -0.44, "shift_with_the_hole_eV": {"r²SCAN": -0.53, "LAK": -0.57, "HSE06": -0.58}}, {"line": "Zn 2p of atom 67", "is": "the nearest metal to an H on metal", "neighbours": "O at 1.94, 1.95 and 2.14 Å; H at 1.67 Å; nearest metal Ga at 3.02 Å", "from_the_defect_Å": 1.67, "in_the_perfect_film": "O at 1.92, 1.93, 2.00 and 2.06 Å; nearest metal Ga at 3.06 Å", "moved_from_there_Å": 0.13, "initial-state_shift_in_r²SCAN_eV": 0.7, "of_which_the_change_from_the_perfect_film_eV": 0.41, "shift_with_the_hole_eV": {"r²SCAN": 0.31, "LAK": 0.3, "HSE06": 0.31}}], "other_atoms_within_4_Å": {"columns": "the atom (and its neighbours), its distance from the defect in Å, its initial-state shift in r²SCAN, and the change in that from the perfect film, in eV", "rows": ["O 76 (GaZn2, was GaZn3) 1.80 -0.11 0.32", "Ga 37 (4 O and 1 H, was 4 O) 1.83 0.01 -0.01", "In 10 (4 O and 1 H, was 5 O) 2.12 0.37 0.19", "O 133 (InGaZn) 2.49 0.03 0.20", "O 90 (InGaZn) 2.57 -0.12 -0.21", "Zn 64 (4 O) 2.58 0.44 0.00", "O 127 (InGa2) 2.64 0.00 -0.02", "O 98 (Ga2Zn) 2.89 0.01 -0.33", "O 139 (Ga2Zn) 2.91 0.31 -0.11", "O 93 (In2GaZn) 2.94 0.41 0.03", "O 163 (Ga2Zn2) 2.97 0.65 -0.10", "O 138 (GaZn2) 3.19 0.16 0.30", "Ga 12 (4 O) 3.22 -0.04 -0.13", "Ga 43 (4 O) 3.45 0.13 -0.07", "O 162 (GaZn3) 3.45 0.34 -0.06", "O 158 (Ga2Zn) 3.56 0.28 -0.06", "Ga 23 (4 O) 3.61 0.69 -0.01", "Zn 51 (4 O) 3.62 0.24 0.11", "Ga 39 (4 O) 3.65 0.01 0.07", "Zn 55 (4 O) 3.69 0.20 0.06", "O 84 (InGaZn2) 3.71 0.40 0.14", "Zn 63 (3 O, was 4 O) 3.90 0.84 0.96"]}, "initial-state_shifts_in_r²SCAN_of_the_cell's_95_O": {"mean_change_from_the_perfect_film_of_the_13_within_4_Å_eV": -0.03, "greatest_eV": {"here": 0.94, "at_the_same_sites_in_the_perfect_film": 0.98}, "number_over_+0.8_eV": {"here": 2, "at_the_same_sites_in_the_perfect_film": 1}}, "rough_addition_to_the_shifts_beside_the_defect_if_it_were_alone,_with_no_background_or_free_carriers,_as_a_point_charge_in_the_film's_calculated_static_permittivity_eV": 0.23, "mean_seconds_for_one_hole_on_16_vCPUs,_with_the_last_two_starting_from_r²SCAN's_orbitals": {"the start in PBEsol": 202, "r²SCAN": 364, "LAK": 330, "HSE06": 2182}, "run_times": ["r²SCAN ground state, with core levels and field gradients, in VASP, 2 runs (168 atoms): 640 to 820 s each on 16 vCPUs (Intel Xeon).", "single points with a core hole in r²SCAN, then LAK, then HSE06, in VASP, 2 runs (168 atoms): 2,896 to 3,265 s each on 16 vCPUs (AMD EPYC, Intel Xeon).", "LAK ground state, with core levels and field gradients, in VASP (168 atoms): 1,052 s on 16 vCPUs (AMD EPYC).", "HSE06 ground state, with core levels and field gradients, in VASP (168 atoms): 4,353 s on 16 vCPUs (Intel Xeon)."]}